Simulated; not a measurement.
{"formula": "Ca3Pt4Ge4", "space_group": "Immm", "property": "electric field gradients and quadrupole couplings", "method": {"name": "r²SCAN", "program": "dft", "known_error": "These runs use's own PAW data, which differ from the ground state's."}, "notes": ["The gradients are for atoms at rest. Vzz is the tensor's principal value of largest size. A coupling is the size of eQVzz/h, for the isotope's tabulated quadrupole moment Q (Stone, IAEA, INDC(NDS)-0833, 2021). A site's number counts its element's sites in the structure's order.", "Spin–orbit coupling is left out, which can move the gradients at and beside Pt. In our tests it moved some heavy elements' by next to nothing, and Bi's in Bi₂Se₃ by over half.", "We haven't compared a gradient at Pt with measurement, so the known error doesn't cover it."], "caution": "Some of these results are doubtful; see the notes after them.", "values": {"sites": {"Ca1": {"Vzz_1e21_V_per_m2": -0.52, "asymmetry": 0.51, "isotope": "43Ca", "quadrupole_coupling_size_MHz": 0.516, "highest_NQR_line_MHz": 0.108}, "Ca2": {"Vzz_1e21_V_per_m2": -0.72, "asymmetry": 0.03, "isotope": "43Ca", "quadrupole_coupling_size_MHz": 0.706, "highest_NQR_line_MHz": 0.151}, "Pt": {"Vzz_1e21_V_per_m2": -18.7, "asymmetry": 0.46, "Vzz_axis": "at 52° to its shortest bond (to Ge)"}, "Ge1": {"Vzz_1e21_V_per_m2": 4.13, "asymmetry": 0.1, "isotope": "73Ge", "quadrupole_coupling_size_MHz": 19.6, "highest_NQR_line_MHz": 3.26}, "Ge2": {"Vzz_1e21_V_per_m2": 3.21, "asymmetry": 0.56, "isotope": "73Ge", "quadrupole_coupling_size_MHz": 15.2, "highest_NQR_line_MHz": 2.47}}}, "structure": {"cell": {"a": 4.217, "b": 7.145, "c": 13.724}, "sites": [["Ca", "2a", 0, 0, 0], ["Ca", "4j", 0.5, 0, 0.3739], ["Pt", "8l", 0, 0.3022, 0.3297], ["Ge", "4h", 0, 0.1773, 0.5], ["Ge", "4i", 0, 0, 0.2252]], "relaxed_in": "r²SCAN", "starting_structure": "a calculated one from the Alexandria database"}, "ground_state": {"method": "r²SCAN", "program": "dft", "energy_above_hull_meV_per_atom": 79, "magnetic_order": "none"}, "notes_on_the_results": {"notes": ["By Löwdin's projections in the DFT code, Pt's d orbitals hold 9.02 electrons, and dxy + dx²−y² − (dxz + dyz)/2 − dz² is +0.07, with z along the axis of Vzz. These counts move charge from anions to cations, so they compare only between sites with like neighbours, and to about 0.03 electron. A positive imbalance makes Vzz more positive, but uneven p orbitals, which aren't counted, often outweigh it.", "The gradient at Pt is what is left of large parts that cancel.", "At Ca1, Ca2, Ge1 and Ge2, a coarser mesh of k-points may change the gradient by up to a quarter, or by 0.04 × 10²¹ V/m² where it is small.", "The remaining notes are on the crystal's structure and ground state.", "Another structure of this formula, one from Alexandria in space group Immm too but with its atoms arranged differently, lies 64 meV per atom below the crystal."]}, "run_times": {"this_property": ["r²SCAN single point with electric field gradients (11 atoms, 1,024 k-points): 2.5 min on 4 vCPUs (Intel Xeon).", "r²SCAN single point with electric field gradients on a coarser k-mesh as a check (11 atoms, 432 k-points): 26 s on 4 vCPUs (Intel Xeon).", "r²SCAN single point (11 atoms, 432 k-points): 42 s on 4 vCPUs (Intel Xeon).", "Together these used 15 vCPU-minutes."]}}